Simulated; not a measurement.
{"formula": "FeTe2O5Br", "space_group": "P2_1/c", "property": "relaxed structure and ground state", "method": {"name": "r²SCAN+D3", "program": "dft", "in_general": "The crystal is relaxed with density functional theory in a plane-wave PAW code, using r²SCAN+D3, with spin. That is r²SCAN, a meta-GGA functional, with the D3(BJ) correction for dispersion forces. DFT starts from a learned potential's guess (PET-MAD or PET-OMat) where that lies near the starting structure, and from the starting structure too where the guess goes far. A few collinear magnetic orders are tried wherever a moment survives, and the relaxation keeps the starting symmetry unless such an order lowers it. All this is at 0 K, for perfectly ordered crystals, without zero-point energy, spin–orbit coupling or a Hubbard U. D3 adds an attraction between pairs of atoms, whose strength goes by their elements and their numbers of neighbours. It is used with Becke–Johnson damping and without its three-body term. D4 has one, but its pair terms differ too, since they depend on charges and have other fitted numbers. In the binding between layers, chains or molecules, that difference outweighed the triples in about half of 38 crystals that we compared. For some elements the pairs' strength can change abruptly with the number of neighbours, which put steps of up to 75 meV per atom in the energies of their measured crystals as we scaled the cells. Such steps turned up with Cr, Mn, Fe, Co, Ni, Ge, Mo, Tc, Ru, Pd, In, Sn, W, Re, Tl and Pb, though seldom with some of them."}, "notes": ["The dispersion term of r²SCAN+D3 can change abruptly with an atom's number of neighbours. As we scaled measured crystals' cells, this put steps of up to 43 meV per atom in the energies of some with Fe. We didn't check this crystal or its elements' references for such a step. One could make its cell and energy wrong."], "values": {"volume_Å3_per_atom": 16.67, "density_g_per_cm3": 5.21, "formation_energy_eV_per_atom": -1.168, "band_gap_eV": 1.71, "least_direct_gap_eV": 1.71, "magnetic_order": "antiferromagnetic", "net_spin_moment_μB_per_formula_unit": 0.0, "largest_atomic_spin_moment_μB": 3.83}, "structure": {"cell": {"a": 13.4, "b": 6.596, "c": 14.295, "beta": 108.22}, "sites": [["Fe", "4e", 0.0628, 0.2062, 0.1447], ["Fe", "4e", 0.1174, 0.0027, 0.4747], ["Te", "4e", 0.1093, 0.6897, 0.2138], ["Te", "4e", 0.1958, 0.5179, 0.5204], ["Te", "4e", 0.2815, 0.2137, 0.3598], ["Te", "4e", 0.3624, 0.0325, 0.6391], ["Br", "4e", 0.3832, 0.6386, 0.7777], ["Br", "4e", 0.4334, 0.7227, 0.0413], ["O", "4e", 0.0123, 0.2429, 0.2539], ["O", "4e", 0.0368, 0.5123, 0.1044], ["O", "4e", 0.0885, 0.7031, 0.4484], ["O", "4e", 0.0973, 0.5763, 0.6355], ["O", "4e", 0.1109, 0.215, 0.0188], ["O", "4e", 0.1881, 0.0178, 0.3788], ["O", "4e", 0.2106, 0.2275, 0.7255], ["O", "4e", 0.2095, 0.0511, 0.8925], ["O", "4e", 0.228, 0.5889, 0.0915], ["O", "4e", 0.3354, 0.2368, 0.5458]], "relaxed_in": "r²SCAN+D3", "starting_structure": "a measured one from the Crystallography Open Database", "before_relaxation": {"space_group": "P2_1/c", "cell": {"a": 13.396, "b": 6.597, "c": 14.29, "beta": 108.12}, "sites": [["Fe", "4e", 0.0621, 0.2052, 0.1437], ["Fe", "4e", 0.1178, 0.0015, 0.4757], ["Te", "4e", 0.1083, 0.6904, 0.2137], ["Te", "4e", 0.197, 0.5167, 0.5191], ["Te", "4e", 0.2802, 0.2119, 0.3582], ["Te", "4e", 0.3624, 0.0342, 0.6384], ["Br", "4e", 0.3824, 0.6451, 0.7782], ["Br", "4e", 0.4348, 0.7174, 0.0434], ["O", "4e", 0.0119, 0.2437, 0.2538], ["O", "4e", 0.037, 0.5127, 0.1031], ["O", "4e", 0.089, 0.7015, 0.4479], ["O", "4e", 0.0973, 0.5774, 0.6362], ["O", "4e", 0.111, 0.2134, 0.0186], ["O", "4e", 0.1872, 0.0172, 0.3778], ["O", "4e", 0.2097, 0.2294, 0.7245], ["O", "4e", 0.2108, 0.0527, 0.8921], ["O", "4e", 0.2281, 0.5882, 0.0908], ["O", "4e", 0.3348, 0.2381, 0.545]]}}, "measured": ["Measured at 291 K: a = 13.396 Å, b = 6.597 Å, c = 14.290 Å and β = 108.12° (Becker et al., Journal of the American Chemical Society, 2006; COD 4101394). The relaxed volume is the same. In the measured cell, the relaxed fractional coordinates put every atom within 0.05 Å of its measured place."], "notes_on_the_results": {"notes": ["Relaxed FeTe₂O₅Br: space group P2_1/c, 72 atoms in the primitive cell, 16.67 Å³ per atom, 5.21 g/cm³", "Neighbours: Fe1 has 6 O at 1.90 to 2.10 Å [FeO₆ octahedron, uneven bonds, angles 78 to 109°]. Fe2 has 6 O (5 at 1.90 to 2.03 and 1 at 2.42 Å) [FeO₆ octahedron, uneven bonds, angles 74 to 105°]. Te1 has 3 O (1 at 1.86, 1 at 1.88 and 1 at 1.95 Å) [TeO₃ trigonal pyramid]. Te2 has 4 O (3 at 1.91 to 1.95 and 1 at 2.44 Å) [TeO₃ trigonal pyramid]. Te3 has 3 O (1 at 1.88, 1 at 1.90 and 1 at 1.96 Å) and 1 Br at 3.10 Å [TeO₃ trigonal pyramid]. Te4 has 2 O at 1.85 and 1.89 Å (96° apart) and 3 Br (1 at 2.56, 1 at 3.23 and 1 at 3.31 Å) [TeO₂Br trigonal pyramid]. Br1 has 3 Te (1 at 3.10, 1 at 3.23 and 1 at 3.31 Å). Br2 has 1 Te at 2.56 Å. O1, O6, O7 and O9 have 1 Te at 1.86 to 1.90 Å and 1 Fe at 1.90 to 2.00 Å (Te–O–Fe 124 to 138°). O2 has 1 Te at 1.95 Å and 3 Fe (1 at 2.02, 1 at 2.10 and 1 at 2.42 Å). O3 and O5 have 1 Te at 1.91 to 1.92 Å and 2 Fe at 1.98 to 2.09 Å. O4 has 2 Te at 1.88 and 2.44 Å and 1 Fe at 1.93 Å. O8 has 2 Te at 1.95 and 1.96 Å (127° apart). O10 has 1 Te at 1.85 Å. The shortest Fe–Fe distance is 3.16 Å.", "Formation energy: −1.168 eV per atom, from ferromagnetic bcc Fe (space group Im-3m), trigonal Te (space group P3_121), solid Br₂ (space group Cmce) and O₂ molecules.", "Magnetism: antiferromagnetic, with no net moment. Spins are opposed in all of the Fe1–Fe2 pairs at 3.16 Å and in all at 3.35 Å. The moments within atomic spheres, whose radii are about 0.4 of each atom's shortest bond and so grow with it, are Fe1 ±3.83, Fe2 ±3.80, O1 ±0.14, O2 ±0.03, O4 ±0.10, O6 ±0.16, O7 ±0.10, O9 ±0.11 μB.", "This is the lowest state found from 55 collinear starts. On the structure relaxed from parallel spins, rougher runs with fewer k-points give the states these energies in meV per Fe, by the share of pairs that are opposed: this order (all of Fe1–Fe2 at 3.14 Å, half at 4.75 Å and none of Fe2–Fe2 at 10.06 Å), −26; all of Fe1–Fe2 at 3.14 Å, all at 4.75 Å and all of Fe2–Fe2 at 10.06 Å, −23; all of Fe1–Fe2 at 3.14 Å, all at 4.75 Å and none of Fe2–Fe2 at 10.06 Å, −23; parallel, 0. With each relaxed and with the full k-points, this state lies 28 meV per Fe below parallel spins. The list leaves out further states, from −22 up.", "Band gap (r²SCAN+D3): 1.71 eV, direct. That is in the zone of the magnetic cell, which is twice as large as the crystal's primitive cell and folds its bands."]}, "run_times": {"this_calculation": ["The learned potential PET-OMat, first guess at the structure, which DFT may not use (72 atoms): 17 s on 4 vCPUs (AMD EPYC).", "r²SCAN+D3 single point, 57 runs: from 17 s (72 atoms, 9 k-points, light settings) to 2.0 min (144 atoms, 4 k-points, spin-polarised, light settings) on 16 vCPUs, summing to 47 min.", "r²SCAN+D3 relaxation, 5 runs (spin-polarised): from 1.9 min (72 atoms, 12 k-points, 11 steps) to 9.3 min (144 atoms, 6 k-points, 9 steps) on 16 vCPUs, summing to 27 min.", "r²SCAN+D3 single point with band energies, 2 runs (144 atoms, 3×3×3 k-mesh, spin-polarised): 13 min (bands at 21 k-points) and 15 min (bands at 24 k-points) on 16 vCPUs (AMD EPYC).", "s-dftd3, D3 dispersion energies at several volumes (72 atoms): 1 s on 4 vCPUs (AMD EPYC).", "Together these used 27 vCPU-hours."]}}